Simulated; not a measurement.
{"material": "amorphous Si₆₂N₂₀C₁₈ at 2.272 g/cm³", "family": "covalent amorphous films", "design": {"base": "Si", "second": "N", "second_percent": 20, "third": "C", "third_percent": 18, "fourth": null, "fourth_percent": 0, "packing": 87}, "nominal_atomic_percent": {"C": 18.0, "N": 20.0, "Si": 62.0}, "method": "One cell of this glass, which learned potentials quenched from the melt and DFT then relaxed. One cell's values scatter about the glass's. Springs hindered gas molecules from forming while it was hot, and where there is Si they also hinder any O from bonding to C or H. The density is an input. So fast a quench leaves far more dangling bonds than a real film has, and the composition may really crystallise or unmix. VASP then calculated the cells in r²SCAN+rVV10 at one k-point, without spin. A cell counts as relaxed if no force is over 0.15 eV/Å. A learned potential proposes how the ions follow a strain or a field, and directions in which it slides are pinned. That can leave one cell's modulus a fifth too high. The moduli are Voigt's averages, an upper bound. Neighbours are counted within 0.4 Å of the sum of their covalent radii but not across four-membered rings, and their means are over the atoms other than hydrogen. The mean bond length averages each kind of bond's median, and leaves out bonds to hydrogen. The formation energy is from the elements' crystals and molecules, whose runs had their own cutoff and k-meshes, with no correction. The electrons' responses are plain r²SCAN's. The spectrum is of independent electrons on a finer mesh, with the empty bands raised by HSE06's shift. The index is at 633 nm, from ε∞ in a finite field, with that spectrum's dispersion. A defect's absorption can pull a cell's index below √ε∞.", "check_against_measurements": {"summary": "Against measurements on deposited films, at their measured densities, this method's mean error, and its root-mean-square error in a change, were: Young's modulus 15% high and 31% (9 cases, and 4 with no value); index 31% high and 76% (10 cases, and 7 with no value); dielectric constant κ 4% low and 23% (13 cases, and 1 with no value). Over amorphous materials of all sorts, they were 1% high and 2% for 50 bond lengths, and 1% high and 13% for 53 coordination numbers. The index did no better than predicting no change. No formation energy or thermal conductivity was compared.", "properties": {"Young's modulus": {"bar": "missed, with an error in a change of 31%, against a bar of 22% and 143% for predicting no change", "least_change_taken_as_resolved": "37%"}, "dielectric constant κ": {"bar": "missed, with an error in a change of 23%, against a bar of 15% and 40% for predicting no change", "least_change_taken_as_resolved": "27%"}, "mean bond length": {"bar": "missed, with an error in a change of 2.7% among films, against a bar of 2% and 22% for predicting no change", "least_change_taken_as_resolved": "4%"}, "mean coordination number": {"bar": "missed, with an error in a change of 13% (15% among films), against a bar of 10% and 69% for predicting no change", "least_change_taken_as_resolved": "17%"}}, "failed": {"refractive index": "an error in a change of 76%, against a bar of 3.5% and 18% for predicting no change"}}, "atoms_in_the_cell": {"C": 18, "N": 20, "Si": 62}, "density_g_per_cm3": 2.272, "youngs_modulus_gpa": 133.443, "mean_coordination": 3.64, "mean_bond_length_angstrom": 2.011, "formation_energy_ev_per_atom": -0.073, "pressure_gpa": -5.17, "bulk_modulus_gpa": 69.003, "shear_modulus_gpa": 56.655, "hse06_gap_between_levels_at_gamma_ev": 0.213, "failures": ["It gave no response to a field. Its gap in r²SCAN is under 0.25 eV, which is too narrow for a finite field."], "structure_from_the_learned_potential": {"cubic_cell_side_angstrom": 11.782, "positions_angstrom": {"C": [[8.685, 7.675, 1.352], [5.625, 0.492, 5.318], [6.217, 1.949, 2.55], [3.551, 2.562, 1.075], [6.02, 1.953, 8.135], [7.543, 4.698, 8.128], [4.726, 7.108, 10.515], [4.42, 4.696, 3.169], [8.823, 2.698, 1.355], [6.219, 7.575, 7.854], [4.145, 11.251, 11.489], [1.508, 3.905, 2.817], [4.563, 4.871, 8.424], [3.515, 2.024, 4.158], [5.567, 3.614, 5.793], [6.322, 9.507, 1.729], [3.094, 5.741, 0.707], [5.796, 6.946, 1.503]], "N": [[7.995, 0.025, 1.129], [8.231, 0.93, 9.747], [8.944, 9.901, 3.108], [1.006, 10.809, 0.289], [4.648, 6.433, 5.729], [6.094, 1.712, 11.383], [0.347, 2.069, 0.666], [2.144, 6.901, 3.055], [1.548, 0.822, 2.768], [1.69, 0.591, 10.275], [3.266, 7.45, 8.014], [2.656, 4.481, 5.463], [4.94, 9.415, 9.356], [10.481, 0.389, 11.092], [2.234, 9.142, 10.115], [7.338, 4.644, 2.105], [7.36, 8.36, 10.768], [3.595, 8.769, 1.198], [4.374, 11.406, 2.693], [2.967, 10.924, 5.009]], "Si": [[7.787, 6.517, 7.662], [11.038, 4.225, 6.035], [4.383, 11.09, 6.171], [0.399, 0.587, 11.483], [8.838, 9.396, 10.684], [5.879, 3.774, 7.653], [5.91, 0.289, 3.456], [2.687, 5.353, 2.462], [4.506, 2.802, 2.718], [4.333, 1.41, 11.551], [4.251, 7.252, 0.542], [9.975, 6.479, 0.985], [3.011, 0.293, 3.631], [0.331, 9.378, 1.129], [6.899, 2.057, 9.825], [4.595, 1.995, 5.643], [10.667, 2.35, 1.775], [7.658, 3.128, 2.91], [11.773, 2.272, 5.148], [1.047, 7.293, 4.41], [4.605, 10.256, 1.341], [4.397, 0.911, 8.119], [7.412, 4.346, 10.066], [2.783, 4.363, 9.152], [7.516, 10.719, 2.425], [5.725, 5.182, 1.889], [6.983, 1.006, 6.569], [7.429, 3.144, 5.321], [10.849, 8.086, 11.235], [1.885, 5.626, 11.055], [5.169, 5.253, 10.17], [8.507, 4.493, 0.733], [5.224, 11.015, 9.861], [2.705, 9.219, 4.51], [1.808, 6.437, 8.184], [2.056, 3.157, 4.479], [1.073, 7.71, 10.11], [2.318, 10.767, 10.928], [1.321, 5.547, 6.019], [4.366, 4.878, 5.033], [6.165, 8.045, 3.016], [6.069, 8.119, 9.676], [4.808, 8.022, 4.947], [7.084, 8.074, 0.682], [9.83, 1.578, 9.972], [9.454, 11.179, 0.37], [11.429, 4.159, 3.25], [1.738, 2.341, 1.721], [7.222, 1.545, 0.962], [10.73, 6.613, 3.299], [2.261, 8.523, 2.294], [8.699, 4.683, 6.543], [7.877, 10.634, 7.055], [3.616, 8.328, 9.482], [11.589, 0.72, 3.253], [4.659, 6.539, 7.479], [10.476, 10.506, 2.408], [7.689, 11.074, 9.367], [8.669, 8.087, 3.121], [4.214, 4.27, 0.298], [6.001, 9.18, 6.682], [2.887, 1.832, 9.685]]}}, "structure_relaxed_by_dft": {"cubic_cell_side_angstrom": 11.782, "positions_angstrom": {"C": [[8.707, 7.716, 1.33], [5.648, 0.485, 5.303], [6.208, 1.952, 2.544], [3.551, 2.571, 1.057], [6.015, 1.926, 8.14], [7.558, 4.707, 8.164], [4.732, 7.097, 10.535], [4.432, 4.698, 3.17], [8.822, 2.674, 1.359], [6.226, 7.549, 7.859], [4.157, 11.229, 11.492], [1.497, 3.935, 2.801], [4.545, 4.848, 8.427], [3.499, 2.026, 4.136], [5.557, 3.602, 5.791], [6.323, 9.505, 1.73], [3.084, 5.751, 0.718], [5.802, 6.953, 1.528]], "N": [[8.005, 0.021, 1.131], [8.236, 0.923, 9.754], [8.95, 9.92, 3.109], [1.004, 10.796, 0.303], [4.63, 6.442, 5.727], [6.099, 1.706, 11.385], [0.328, 2.075, 0.688], [2.196, 6.926, 3.072], [1.559, 0.825, 2.733], [1.705, 0.597, 10.316], [3.259, 7.413, 8.039], [2.653, 4.472, 5.457], [4.947, 9.393, 9.304], [10.488, 0.382, 11.093], [2.241, 9.141, 10.122], [7.351, 4.63, 2.068], [7.345, 8.37, 10.782], [3.594, 8.777, 1.195], [4.379, 11.411, 2.68], [2.957, 10.948, 4.998]], "Si": [[7.797, 6.511, 7.627], [11.027, 4.243, 5.84], [4.321, 11.193, 6.186], [0.399, 0.581, 11.504], [8.828, 9.393, 10.73], [5.863, 3.756, 7.664], [5.914, 0.287, 3.446], [2.705, 5.369, 2.472], [4.505, 2.812, 2.702], [4.336, 1.387, 11.546], [4.257, 7.257, 0.566], [9.964, 6.476, 0.941], [3.008, 0.296, 3.598], [0.322, 9.377, 1.148], [6.897, 2.046, 9.82], [4.633, 1.988, 5.551], [10.659, 2.36, 1.804], [7.652, 3.129, 2.91], [0.012, 2.197, 5.174], [1.077, 7.274, 4.404], [4.619, 10.246, 1.336], [4.399, 0.873, 8.198], [7.421, 4.341, 10.084], [2.704, 4.392, 9.15], [7.514, 10.723, 2.417], [5.735, 5.186, 1.883], [7.006, 0.982, 6.578], [7.44, 3.145, 5.33], [10.855, 8.098, 11.255], [1.921, 5.703, 11.034], [5.155, 5.236, 10.166], [8.536, 4.475, 0.715], [5.247, 10.982, 9.876], [2.674, 9.242, 4.522], [1.762, 6.431, 8.154], [2.046, 3.167, 4.451], [1.038, 7.733, 10.066], [2.332, 10.756, 10.952], [1.337, 5.553, 6.005], [4.364, 4.883, 5.029], [6.172, 8.061, 3.043], [6.073, 8.083, 9.681], [4.765, 8.048, 4.975], [7.082, 8.071, 0.7], [9.823, 1.576, 10.002], [9.464, 11.162, 0.374], [11.404, 4.208, 3.226], [1.745, 2.365, 1.699], [7.22, 1.536, 0.97], [10.757, 6.671, 3.271], [2.27, 8.542, 2.299], [8.696, 4.672, 6.55], [7.885, 10.609, 7.073], [3.614, 8.299, 9.497], [11.618, 0.696, 3.254], [4.656, 6.515, 7.486], [10.471, 10.512, 2.413], [7.7, 11.046, 9.4], [8.679, 8.122, 3.096], [4.217, 4.275, 0.297], [5.926, 9.213, 6.803], [2.879, 1.833, 9.7]]}}, "run_times": ["melt and quenches on learned NEPs in LAMMPS, and an anneal on PET-MAD-S 1.6, 6 runs (100 atoms): 2,154 to 5,286 s each on 4 vCPUs (AMD EPYC, Intel Xeon).", "r²SCAN+rVV10 relaxation in VASP, 6 runs (100 atoms): 452 to 1,567 s each on 16 vCPUs (AMD EPYC, Intel Xeon).", "r²SCAN response to a field in VASP, 3 runs (100 atoms): 627 to 3,657 s each on 16 vCPUs (AMD EPYC, Intel Xeon).", "r²SCAN response to a field in VASP (again, by damped steps, as the Born charges had missed their sum rule) (100 atoms): 4,435 s on 16 vCPUs (Intel Xeon).", "r²SCAN+rVV10 force constants in VASP, 3 runs (100 atoms): 554 to 964 s each on 16 vCPUs (AMD EPYC, Intel Xeon).", "r²SCAN+rVV10 elastic constants in VASP, 6 runs (100 atoms): 1,006 to 2,266 s each on 16 vCPUs (AMD EPYC, Intel Xeon).", "HSE06 levels in VASP, 4 runs (100 atoms): 106 to 142 s each on 16 vCPUs (AMD EPYC, Intel Xeon).", "r²SCAN optical spectrum in VASP, 4 runs (100 atoms): 408 to 663 s each on 16 vCPUs (AMD EPYC, Intel Xeon).", "r²SCAN response to a field in VASP, with no result: 91 s on 16 vCPUs (AMD EPYC)."]}